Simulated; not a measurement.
{"formula": "C2H6BF4N5", "space_group": "P-1", "property": "relaxed structure and formation energy", "method": {"name": "r²SCAN+rVV10", "program": "dft", "known_error": "On molecular and organic crystals with hydrogen in our tests, none with a Hubbard U, it put 14 formation energies 0.1 eV per atom below their measured enthalpies, and made volumes 5% too small, on average. Its competing phases and elements may have used any of our builds. Put on one zero, their energies agreed within 0.13 meV per atom in nine of ten, but about one magnetic run in fifty ended in another state."}, "notes": ["The hull is built from a list of measured and predicted phases of these elements, in the same method. Most of those were relaxed by a learned potential and then loosely by DFT, which in a few left the potential's cell as it was.", "The formation energy leaves out zero-point energy, which matters with so much hydrogen, and in our tests those of compounds rich in N–H bonds lay 0.06 to 0.19 eV per atom below their measured enthalpies.", "The cohesive energy is relative to free atoms, and not to free molecules.", "An organic compound can lie far above the hull and still keep, since its bonds change only over high barriers.", "The groups are judged by their atoms' distances, and leave out bonds to metals.", "A label such as C1 counts that element's sites, in the structure's order.", "The formation energy is relative to graphite, H₂ molecules, α-rhombohedral B, N₂ molecules and F₂ molecules.", "Our list of phases has no other structure of this formula, so none was compared.", "In a crystal of molecules, the gap in r²SCAN+rVV10 was typically 35 to 45% narrower than by G₀W₀ in our tests."], "values": {"formation_energy_eV_per_atom": -1.052, "energy_above_hull_meV_per_atom": 81, "cohesive_energy_eV_per_atom": 4.57, "band_gap_eV": 4.7, "gap_is_direct": false, "least_direct_gap_eV": 4.79, "density_g_per_cm3": 1.93, "volume_Å3_per_atom": 8.92, "magnetic_order": "none", "covalent_groups_of_non_metals_per_formula_unit": {"C2H6N5": 1, "BF4": 1}, "dimensions_of_bonding": 0, "is_polar": false, "nearest_neighbours_Å": {"H–N": 1.01, "C–N": 1.31, "B–F": 1.4}, "neighbours": {"C1 and C2": "3 N at 1.31 to 1.38 Å", "H1, H2 and H5": "1 N at 1.01 to 1.02 Å, facing 1 F at 1.81 to 1.99 Å (N–H···F 144 to 170°)", "H3 and H4": "1 N at 1.01 Å, facing 1 F at 2.04 to 2.23 Å (N–H···F 129 to 140°)", "H6": "1 N at 1.02 Å, facing 1 N at 1.93 Å (N–H···N 163°)", "B": "4 F (2 at 1.40 and 2 at 1.41 Å)", "N1": "1 H at 1.02 Å and 2 C at 1.35 and 1.38 Å (C–N–C 107°)", "N2 and N4": "2 H at 1.01 to 1.02 Å (118° apart) and 1 C at 1.33 to 1.34 Å", "N3": "1 H at 1.01 Å, 1 C at 1.33 Å and 1 N at 1.38 Å (C–N–N 112°)", "N5": "1 C at 1.31 Å and 1 N at 1.38 Å (C–N–N 104°)", "F1, F2, F3 and F4": "1 B at 1.40 to 1.41 Å"}, "lowest_mixture_of_other_formulas": [{"formula": "BNH3F3", "space_group": "Pbca", "share_of_atoms": 0.296, "formation_energy_eV_per_atom": -1.88, "structure_is_from": "the Materials Project"}, {"formula": "NH4F", "space_group": "P-43m", "share_of_atoms": 0.222, "formation_energy_eV_per_atom": -0.962, "structure_is_from": "our own calculations"}, {"formula": "N2", "space_group": "P4_2/mnm", "share_of_atoms": 0.185, "formation_energy_eV_per_atom": -0.047, "structure_is_from": "the Materials Project"}, {"formula": "NH4BF4", "space_group": "Pnma", "share_of_atoms": 0.185, "formation_energy_eV_per_atom": -1.911, "structure_is_from": "the Materials Project"}, {"formula": "C", "share_of_atoms": 0.111}], "energy_above_that_mixture_meV_per_atom": 81}, "structure": {"cell": {"a": 5.122, "b": 7.388, "c": 8.864, "alpha": 104.73, "beta": 83.32, "gamma": 96.2}, "sites": [["C", "2i", 0.002, 0.3926, 0.1866], ["C", "2i", 0.2149, 0.5651, 0.382], ["H", "2i", 0.0781, 0.3232, 0.7139], ["H", "2i", 0.1894, 0.8014, 0.9737], ["H", "2i", 0.2026, 0.1572, 0.1831], ["H", "2i", 0.2463, 0.8422, 0.4914], ["H", "2i", 0.2943, 0.5777, 0.9334], ["H", "2i", 0.4373, 0.7005, 0.5546], ["B", "2i", 0.383, 0.131, 0.8102], ["N", "2i", 0.0264, 0.5662, 0.2837], ["N", "2i", 0.1546, 0.6621, 0.9288], ["N", "2i", 0.1731, 0.2945, 0.2263], ["N", "2i", 0.2788, 0.7127, 0.4986], ["N", "2i", 0.3086, 0.3995, 0.3501], ["F", "2i", 0.2355, 0.0459, 0.9205], ["F", "2i", 0.2382, 0.1076, 0.68], ["F", "2i", 0.3767, 0.9492, 0.2363], ["F", "2i", 0.4287, 0.3244, 0.8772]], "relaxed_in": "r²SCAN+rVV10", "before_relaxation": {"source": "a calculated one from the Materials Project", "space_group": "P-1", "cell": {"a": 5.479, "b": 7.678, "c": 9.876, "alpha": 107.1, "beta": 90.06, "gamma": 93.05}, "sites": [["C", "2i", 0.0004, 0.3998, 0.1935], ["C", "2i", 0.2097, 0.5642, 0.3845], ["H", "2i", 0.0763, 0.322, 0.7081], ["H", "2i", 0.1678, 0.785, 0.9757], ["H", "2i", 0.2058, 0.1701, 0.182], ["H", "2i", 0.2154, 0.8316, 0.5103], ["H", "2i", 0.2851, 0.569, 0.9295], ["H", "2i", 0.4272, 0.695, 0.5555], ["B", "2i", 0.3634, 0.1317, 0.8176], ["N", "2i", 0.0236, 0.5681, 0.2904], ["N", "2i", 0.1551, 0.6525, 0.9163], ["N", "2i", 0.1687, 0.3018, 0.2306], ["N", "2i", 0.2755, 0.7055, 0.498], ["N", "2i", 0.303, 0.4016, 0.35], ["F", "2i", 0.2222, 0.0589, 0.9099], ["F", "2i", 0.2231, 0.113, 0.6907], ["F", "2i", 0.418, 0.9594, 0.2159], ["F", "2i", 0.4189, 0.3216, 0.8824]]}}, "notes_on_the_results": {"notes": ["DFT reaches this structure both by itself and after a learned potential has taken the relaxation's first steps. No distortion of lower symmetry was looked for, except any that an order of spins or orbitals brings, so the crystal may be unstable against one.", "Through its 3 N, each C shares a corner with 1 C (C–N–C 107°). Through its 4 F, B shares no corner.", "The strongest bonds, judged by their lengths, form separate C₂H₆N₅ and BF₄ groups, and the shortest contact between those is H–F at 1.81 Å. Between atoms other than H it is F–F at 2.76 Å.", "The NH₄F in the mixture lies 11 meV per atom below a measured form, which is in space group P6_3mc (COD 2107259).", "No moments survive from a start with parallel spins.", "The band gap is indirect, from Γ to the zone-boundary point k = (0.5, 0, 0.5). The least direct gap lies at a point near k = (−0.31, 0.04, 0.15). Here k is in the reciprocal axes of the conventional cell."]}, "run_times": {"relaxation_and_ground_state": ["The learned potential PET-MAD, first guess at the structure, which DFT may not use (36 atoms): 37 s on 4 vCPUs (AMD EPYC).", "r²SCAN+rVV10 single point, 2 runs (36 atoms, 30 k-points, spin-polarised): 18 to 39 s each on 4 vCPUs.", "r²SCAN+rVV10 relaxation, 3 runs (36 atoms): from 17 s (24 k-points, 6 steps) to 73 s (30 k-points, 14 steps) on 4 vCPUs, summing to 1.9 min.", "r²SCAN+rVV10 relaxation (36 atoms, 120 k-points, 2 steps): 4 s on one H100 GPU.", "r²SCAN+rVV10 single point with band energies (36 atoms, 36 k-points, bands at 130 k-points): 17 s on 16 vCPUs (AMD EPYC).", "r²SCAN+rVV10 single point with band energies (36 atoms, 36 k-points, bands at 44 k-points): 24 s on 4 vCPUs (Intel Xeon 6975P-C).", "Together these used 20 vCPU-minutes and 4 s of an H100."]}}